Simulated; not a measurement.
{"series": "Loss of OMe from MH2(OMe) as a radical, in the gas", "what_changes": "the central atom, M", "about": "These values are gathered from the members' own records, and the series may have further members that aren't given here. A pair of members is compared in the methods that have both. The methods disagree on it if two put it in opposite orders, each by more than any stated margin, and it's otherwise too close to tell if one is within that margin. Signs are counted likewise. A percentage is null where the mean size is within the margin. Agreement between methods doesn't show that they're right.", "quantities": [{"quantity": "the reaction's enthalpy at 298 K, in kJ/mol", "methods_and_checks": ["Single points, in Gaussian bases, on PBE0-D3(BJ) structures, with shared vibrational and spin–orbit terms. CCSD(T) is in a triple-zeta basis, with MP2's correction to quadruple zeta. A member may never have been made. The check that follows covers only the members that are marked as within it. On 36 measured main-group bond enthalpies (nearly all to H, halogens or alkyls, and none of them to Ga or In), ωB97M-V is off by a mean of 10 kJ/mol (3.1%), and passes the marks that were set beforehand."], "members": [{"member": "BH2(OMe)", "ωB97M-V": 586.9, "PBE0-D3(BJ)": 566.0, "r²SCAN-D4": 554.1, "ωB97M(2)": 589.1, "CCSD(T)": 586.8}, {"member": "AlH2(OMe)", "ωB97M-V": 483.8, "PBE0-D3(BJ)": 452.3, "r²SCAN-D4": 452.5, "ωB97M(2)": 484.8, "CCSD(T)": 487.4}, {"member": "GaH2(OMe)", "ωB97M-V": 385.3, "PBE0-D3(BJ)": 371.3, "r²SCAN-D4": 370.7, "ωB97M(2)": 398.5, "CCSD(T)": 402.8}, {"member": "InH2(OMe)", "ωB97M-V": 322.6, "PBE0-D3(BJ)": 306.1, "r²SCAN-D4": 304.8, "ωB97M(2)": 331.6, "CCSD(T)": 332.9}, {"member": "PH2(OMe)", "ωB97M-V": 331.6, "PBE0-D3(BJ)": 311.2, "r²SCAN-D4": 300.4, "ωB97M(2)": 335.8, "CCSD(T)": 331.5}, {"member": "AsH2(OMe)", "ωB97M-V": 271.1, "PBE0-D3(BJ)": 261.3, "r²SCAN-D4": 254.2, "ωB97M(2)": 283.3, "CCSD(T)": 278.6}, {"member": "SbH2(OMe)", "ωB97M-V": 262.4, "PBE0-D3(BJ)": 251.8, "r²SCAN-D4": 247.3, "ωB97M(2)": 273.6, "CCSD(T)": 271.3}, {"member": "BiH2(OMe)", "ωB97M-V": 222.6, "PBE0-D3(BJ)": 215.1, "r²SCAN-D4": 212.7, "ωB97M(2)": 233.9, "CCSD(T)": 233.5}], "agreement": {"margin": 4.0, "all methods": {"on_each_member's_sign": {"agree": 8, "disagree": 0}, "on_each_pair's_order": {"agree": 27, "disagree": 1}}, "PBE0-D3(BJ) against ωB97M-V": {"on_each_member's_sign": {"agree": 8, "disagree": 0}, "on_each_pair's_order": {"agree": 28, "disagree": 0}, "mean_difference": -16.4, "mean_absolute_difference_as_percent_of_the_mean_size": 4.6, "mean_absolute_difference_in_changes_between_members_as_percent_of_their_mean_size": 6.4}, "r²SCAN-D4 against ωB97M-V": {"on_each_member's_sign": {"agree": 8, "disagree": 0}, "on_each_pair's_order": {"agree": 27, "disagree": 1}, "mean_difference": -21.2, "mean_absolute_difference_as_percent_of_the_mean_size": 5.9, "mean_absolute_difference_in_changes_between_members_as_percent_of_their_mean_size": 7.3}, "ωB97M(2) against ωB97M-V": {"on_each_member's_sign": {"agree": 8, "disagree": 0}, "on_each_pair's_order": {"agree": 28, "disagree": 0}, "mean_difference": 8.04, "mean_absolute_difference_as_percent_of_the_mean_size": 2.2, "mean_absolute_difference_in_changes_between_members_as_percent_of_their_mean_size": 4.0}, "CCSD(T) against ωB97M-V": {"on_each_member's_sign": {"agree": 8, "disagree": 0}, "on_each_pair's_order": {"agree": 27, "disagree": 0, "too_close_to_tell": 1}, "mean_difference": 7.31, "mean_absolute_difference_as_percent_of_the_mean_size": 2.1, "mean_absolute_difference_in_changes_between_members_as_percent_of_their_mean_size": 5.0}}}, {"quantity": "the length of the bond that breaks, in Å", "methods_and_checks": ["Relaxed in PBE0-D3(BJ), in the DFT code. On 33 measured gas-phase bond lengths, PBE0-D3(BJ) is off by a mean of 0.009 Å (0.5%), and passes the marks that were set beforehand."], "members": [{"member": "BH2(OMe)", "PBE0-D3(BJ)": 1.339}, {"member": "AlH2(OMe)", "PBE0-D3(BJ)": 1.687}, {"member": "GaH2(OMe)", "PBE0-D3(BJ)": 1.775}, {"member": "InH2(OMe)", "PBE0-D3(BJ)": 1.988}, {"member": "PH2(OMe)", "PBE0-D3(BJ)": 1.635}, {"member": "AsH2(OMe)", "PBE0-D3(BJ)": 1.784}, {"member": "SbH2(OMe)", "PBE0-D3(BJ)": 1.961}, {"member": "BiH2(OMe)", "PBE0-D3(BJ)": 2.064}]}]}